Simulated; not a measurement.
{"formula": "BaPt4B", "space_group": "P6/mmm", "property": "orbital make-up of the electronic states", "method": {"name": "r²SCAN, with Löwdin's projections of the states", "program": "our DFT code", "known_error": "In our tests on 61 crystals, our DFT code and VASP agreed within 0.05 eV on a centre and 1 point on a share nine times in ten, but another choice of orbitals often changes a share by 10 to 60% of itself, and typically moves a centre by 0.1 eV, or by 0.3 for an early metal's d and 0.7 for a metal's p."}, "notes": ["Our DFT code projects the states on free atoms' orbitals, made orthogonal by Löwdin's method, and our own script averages over energy, so counts and shares are approximate.", "A shell's centre is the mean energy of the middle 80% of its filled states, over all its element's atoms, and its marks are the means around their 10% and 90% points. Its count includes its share of the bonds, so a formally empty shell has one too.", "Energies are from the Fermi level, and states are counted down to −12 eV, or −17 for Ba 5p and B 2p. A shell may have gaps between its marks, so its centre is a mean and needn't be a level. Weight in a distant band can pull a mark far out, and the centre too.", "Densities of states are of both spins, and are converged to about 5%, except beside narrow peaks and in dips. Those at the Fermi level are averaged over about 0.1 eV, so beside a steep edge they take in its tail.", "The rest of the states lies in shells that aren't named, such as most elements' outer s, or in no orbital, as between the atoms. Most metals' empty p shells aren't projected on, so their neighbours' counts and shares take in part of that weight.", "The empty d shell of Ba is projected on for the shares, and not for the counts.", "The d shell of Ba is wide enough to take in part of the neighbours' states, so its weight at the Fermi level can be too high.", "These states are calculated without spin–orbit coupling, which would split Ba 5p and Pt 5d."], "values": {"filled_shells": {"Ba 5p": {"electrons_per_atom": 6.0, "centre_eV": -12.87, "lower_mark_eV": -13.4, "upper_mark_eV": -10.5}, "Pt 5d": {"electrons_per_atom": 9.0, "centre_eV": -3.08, "lower_mark_eV": -5.6, "upper_mark_eV": -0.8}, "B 2p": {"electrons_per_atom": 2.6, "centre_eV": -5.01, "lower_mark_eV": -7.6, "upper_mark_eV": -1.1}}, "states_at_the_fermi_level_per_eV_per_atom": 0.38, "mean_states_per_eV_per_atom_in_ranges_from_the_fermi_level": {"−1.5 to 0 eV": 0.89, "−0.3 to 0 eV": 0.65, "0 to 0.3 eV": 0.26, "0 to 1.5 eV": 0.32}, "shares_at_the_fermi_level_percent": {"Pt 5d": 76, "B 2p": 8, "Ba 5d": 3, "the rest": 13}, "states_at_the_fermi_level_per_eV_per_atom_of_its_element": {"Ba 5d": 0.081, "Pt 5d": 0.44, "B 2p": 0.18}}, "structure": {"cell": {"a": 5.672, "c": 7.479}, "sites": [["Ba", "1a", 0, 0, 0], ["Ba", "1b", 0, 0, 0.5], ["Pt", "2c", "1/3", "2/3", 0], ["Pt", "6i", 0.5, 0, 0.3025], ["B", "2d", "1/3", "2/3", 0.5]], "relaxed_in": "r²SCAN", "starting_structure": "a calculated one, made by putting other elements into a structure from the Materials Project or the Crystallography Open Database and relaxing it with the learned potential PET-OMat"}, "ground_state": {"method": "r²SCAN", "program": "our DFT code", "energy_above_hull_meV_per_atom": 0, "magnetic_order": "none"}, "notes_on_the_results": {"notes": ["Within 1.5 eV of the Fermi level the density of states, per eV and atom and averaged over about 0.1 eV, is highest (1.30) at −0.70 eV. It stays above half of that from −1.33 to −0.12 eV. Within 1.5 eV of the Fermi level it is lowest (0.21) at +0.25 eV."]}, "run_times": {"this_property": ["Our DFT code, r²SCAN single point with density of states, 2 runs (12 atoms, 245 k-points, 1,764-point k-mesh for the density of states): 21 to 22 s each on 16 vCPUs (AMD EPYC).", "Of these, the runs added for the analysis of the shells (methods run: r²SCAN) used 5.9 vCPU-minutes.", "Of these, the runs added for the analysis of the Fermi level (methods run: r²SCAN) used 5.6 vCPU-minutes.", "A calculation may also rest on runs that weren't added for it."]}}